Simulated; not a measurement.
{"formula": "NaPaTe2", "space_group": "R-3m", "property": "relaxed structure and formation energy", "method": {"name": "r²SCAN+rVV10", "program": "dft", "known_error": "On compounds of Pa to Cm in our tests, with or without rVV10, it missed over 50 measured formation enthalpies by 0.07 to 0.08 eV per atom and 147 volumes by 2.2% on average. Its competing phases and elements may have used any of our builds. Put on one zero, their energies agreed within 0.13 meV per atom in nine of ten, but about one magnetic run in fifty ended in another state."}, "notes": ["A learned potential took the relaxation's first steps, and DFT finished it. No distortion of lower symmetry was looked for, except any that an order of spins or orbitals brings, so the crystal may be unstable against one.", "The values with spin–orbit coupling rest on a further run, with no atom moved and the spins started along c. All the others leave it out. With Pa to Cm we haven't tested the coupling's effect on the formation energy against measurement, and it can differ much between functionals and between programs.", "The hull is built from a list of measured and predicted phases of these elements, in the same method. Most of those were relaxed by a learned potential and then loosely by DFT, which in a few left the potential's cell as it was.", "In our tests the cohesive energies of Th to Cm missed by up to 1 eV per atom.", "The states at the Fermi level are averaged over about 0.1 eV.", "The formation energy is relative to bcc Na, tetragonal Pa and trigonal Te.", "Our list of phases has no other structure of this formula, so none was compared.", "Few compounds of Pa have been made, so a missing competing phase is likelier than usual.", "A partly filled 5f shell has several states in r²SCAN, and a calculation can end in one that is up to 0.1 eV per atom above the lowest, with another gap and another ranking of the magnetic orders. In our tests, r²SCAN's volumes for metals with moments on uranium, plutonium or americium ran from 6% too small to 15% too large.", "Protactinium has no stable isotope, so this crystal is radioactive.", "DFT can miss strong correlation in the 5f bands of protactinium, so the real states at the Fermi level may be quite different.", "r²SCAN+rVV10 can give a metal moments that are too large, or that the real one lacks, and can choose the wrong order."], "caution": "Some of these results are doubtful; see the notes after them.", "structure": {"cell": {"a": 4.328, "c": 23.161}, "sites": [["Na", "3a", 0, 0, 0], ["Pa", "3b", 0, 0, 0.5], ["Te", "6c", 0, 0, 0.2484]], "relaxed_in": "r²SCAN+rVV10", "before_relaxation": {"source": "a calculated one from the Alexandria database", "space_group": "R-3m", "cell": {"a": 4.307, "c": 23.708}, "sites": [["Na", "3a", 0, 0, 0], ["Pa", "3b", 0, 0, 0.5], ["Te", "6c", 0, 0, 0.2469]]}}, "values": {"formation_energy_eV_per_atom": -1.064, "energy_above_hull_meV_per_atom": 17, "cohesive_energy_eV_per_atom": 4.31, "band_gap_eV": 0.0, "states_at_fermi_level_per_eV_per_atom": 0.39, "unenhanced_sommerfeld_coefficient_mJ_per_K2_per_mol_of_atoms": 0.91, "density_g_per_cm3": 6.75, "volume_Å3_per_atom": 31.3, "magnetic_order": "antiferromagnetic", "kind_of_order_is_decided_in_this_method": true, "net_moment_μB_per_formula_unit": 0.0, "formation_energy_with_spin_orbit_eV_per_atom": -1.054, "band_gap_with_spin_orbit_eV": 0.0, "states_at_fermi_level_with_spin_orbit_per_eV_per_atom": 0.48, "dimensions_of_bonding": 3, "is_polar": false, "nearest_neighbours_Å": {"Pa–Te": 3.13, "Na–Te": 3.18}, "neighbours": {"Na": "6 Te at 3.18 Å [NaTe₆ octahedron, angles 86 to 94°]", "Pa": "6 Te at 3.13 Å [PaTe₆ octahedron]", "Te": "3 Pa at 3.13 Å and 3 Na at 3.18 Å"}, "lowest_mixture_of_other_formulas": [{"formula": "Na2PaTe3", "space_group": "C2/m", "share_of_atoms": 0.75, "formation_energy_eV_per_atom": -1.164, "structure_is_from": "Alexandria"}, {"formula": "Pa7Te12", "space_group": "P-6", "share_of_atoms": 0.185, "formation_energy_eV_per_atom": -1.039, "structure_is_by_analogy": true}, {"formula": "Pa7Te", "space_group": "Fm-3m", "share_of_atoms": 0.065, "formation_energy_eV_per_atom": -0.245, "structure_is_from": "Alexandria"}], "energy_above_that_mixture_meV_per_atom": 17}, "notes_on_the_results": {"notes": ["Through its 6 Te, Na shares edges with 6 Na and 6 Pa, and corners with 6 Pa. Through its 6 Te, Pa shares edges with 6 Na and 6 Pa, and corners with 6 Na.", "The moments on protactinium are the spins alone, without the orbital moment, which opposes the spin and is usually as large or larger. The real moments on protactinium, and their order, may be quite different, and in many such metals they vanish.", "The starting structure's symmetry leaves electrons in a partly filled degenerate level, so strains that split it were tried too, and led to this state.", "Spin–orbit coupling, which the search of orders leaves out, splits an f shell's levels by itself, so the real crystal may gain nothing by distorting.", "A distortion to a lower symmetry strains the crystal by up to 2.2%, which is averaged out in the structure that is given."]}, "run_times": {"relaxation_and_ground_state": ["The learned potential PET-MAD, first guess at the structure, which DFT may not use (4 atoms): 11 s on 4 vCPUs (AMD EPYC).", "r²SCAN+rVV10 single point, 9 runs (4 atoms): from 10 s (392 k-points, light settings) to 25 s (400 k-points, spin-polarised, light settings) on 4 vCPUs (Intel Xeon), summing to 2.5 min.", "r²SCAN+rVV10 single point, 14 runs (spin-polarised): from 6 s (4 atoms, 405 k-points, light settings) to 46 s (16 atoms, 216 k-points) on 16 vCPUs, summing to 4.5 min.", "r²SCAN+rVV10 relaxation (4 atoms, 392 k-points, spin-polarised, 5 steps): 48 s on 16 vCPUs (Intel Xeon).", "r²SCAN+rVV10 single point, 4 runs (spin-polarised, light settings): from 29 s to 64 s (both of those: 4 atoms, 196 k-points) on 4 vCPUs (Intel Xeon), summing to 3.2 min.", "r²SCAN+rVV10 single point (8 atoms, 1,024 k-points, spin-polarised): 91 s on 16 vCPUs (Intel Xeon).", "r²SCAN+rVV10 relaxation, 4 runs (spin-polarised): from 30 s (4 atoms, 324 k-points, 6 steps) to 81 s (16 atoms, 80 k-points, 8 steps) on 16 vCPUs (Intel Xeon), summing to 3.4 min.", "r²SCAN+rVV10 single point with band energies (8 atoms, 384 k-points, bands at 274 k-points, spin-polarised): 86 s on 16 vCPUs (Intel Xeon).", "r²SCAN+rVV10 single point with density of states (8 atoms, 98 k-points, 784-point k-mesh for the density of states, spin-polarised): 17 s on 16 vCPUs (Intel Xeon).", "r²SCAN+rVV10+SOC single point with density of states (8 atoms, 98 k-points, 784-point k-mesh for the density of states): 2.8 min on 16 vCPUs (Intel Xeon).", "Together these used 4.3 vCPU-hours."]}}